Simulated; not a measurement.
{"formula": "BaNiSe2", "space_group": "P4/nmm", "property": "plasma frequency and Fermi velocity", "method": {"name": "r²SCAN", "program": "The DFT code and BoltzTraP2 26.3.1", "known_error": "In our tests on 28 metals, its plasma frequencies missed the measured ones by 13% in the median and were mostly too high, most of all in the magnets Fe and FeSn, at 1.7 and 2.6 times the measured."}, "notes": ["BoltzTraP2 interpolated the bands from 629 irreducible k-points. The sums over the Fermi surface are at 300 K, without spin–orbit coupling, averaged over magnetic domains. The plasma frequency is Drude's, unscreened. All electrons are taken to have one mean free path λ, which isn't calculated. Correlations that make electrons heavier are left out.", "These are the figures of the magnetic order that is given, and can change much with that order.", "The remaining notes are on the crystal's structure and ground state.", "Without a U, r²SCAN can turn an insulating sulfide or selenide with moments into a metal, as r²SCAN did GaV₄S₈ in our tests, though most such metals had no gap in HSE06 either.", "r²SCAN can give a metal moments that are too large, or that the real one lacks, and can choose the wrong order."], "caution": "Some of these results are doubtful; see the notes after them.", "structure": {"origin_choice": 2, "cell": {"a": 4.659, "c": 9.276}, "sites": [["Ba", "2c", 0.25, 0.25, 0.3014], ["Ni", "2c", 0.25, 0.25, 0.9136], ["Se", "2a", 0.75, 0.25, 0], ["Se", "2c", 0.25, 0.25, 0.6538]], "relaxed_in": "r²SCAN", "starting_structure": "a calculated one from the Open Quantum Materials Database"}, "values": {"plasma_frequency_eV": 1.48, "rms_fermi_velocity_1e5_m_per_s": 2.85, "resistivity_times_mean_free_path_1e-16_ohm_m2": 69.6, "lowest_plasma_frequency_eV": 0.5, "highest_plasma_frequency_eV": 1.78, "resistivity_times_mean_free_path_along_best_axis_1e-16_ohm_m2": 49.2, "resistivity_times_mean_free_path_along_worst_axis_1e-16_ohm_m2": 408}, "ground_state": {"method": "r²SCAN", "program": "dft", "energy_above_hull_meV_per_atom": 35, "magnetic_order": "antiferromagnetic"}, "notes_on_the_results": {"notes": ["The plasma frequency is 1.78 eV in the ab plane and 0.50 along c, with a root mean square of 1.48. On their own k-mesh, these sums have 0.26 states per eV and atom at the Fermi level.", "The resistivity times λ is 49.2 × 10⁻¹⁶ Ω m² in the ab plane and 408 along c, with a harmonic mean of 69.6.", "In this method it has few carriers, whose number rests on a slight overlap of the bands, so these figures are only rough.", "The remaining notes are on the crystal's structure and ground state.", "In its magnetic order, a distortion strains the crystal by up to 0.3%, which is averaged out in the structure that is given."]}, "run_times": {"this_property": ["r²SCAN single point with band energies, 8 runs (16 atoms, 216 k-points, spin-polarised): from 37 s (bands at 45 k-points) to 3.1 min (bands at 314 k-points) on 16 vCPUs, summing to 13 min.", "BoltzTraP2, band interpolation and Boltzmann transport, 4 runs (16 atoms): from 2 s (16 bands, 45 irreducible k-points) to 4 s (16 bands, 629 irreducible k-points) on 4 vCPUs (Intel Xeon), summing to 12 s.", "Together these used 3.4 vCPU-hours."]}}